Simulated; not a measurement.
{"formula": "VWPt4", "space_group": "P4/mmm", "property": "magnetocrystalline anisotropy and orbital moments", "method": {"name": "r²SCAN with spin–orbit coupling, in the projected form, by second variation, summed by tetrahedra", "program": "dft", "known_error": "On 20 ferromagnetic metals in our tests, given their measured structures and orders, it had the measured easy direction for 16 and the anisotropy constant within a factor of two for 10, but another order can reverse its sign. r²SCAN has no unique form for spins that can tilt. On 60 random magnets with small cells, in the DFT code but with smearing, older PAW data and coarser k-meshes, the spin–orbit part in its multicollinear form, which we trust less, differed from the projected form's by a median of 21%, and had the other sign for 6. In the projected form, second variation came within 10% of self-consistent runs for 56 of the 58 of those that had both."}, "notes": ["In the calculated order, spins are opposed in all of the V–V pairs at 2.75 Å and in none at 3.89 Å. The real crystal's pattern can be another.", "With so heavy an element, second variation can be a third off a self-consistent result.", "The anisotropy is for 0 K, and includes the dipolar energy. We haven't tested the orbital moments against measurements."], "caution": "The crystal's structure or ground state is in some doubt; see the notes after the results.", "values": {"anisotropy_constant_MJ_per_m3": -1.22, "anisotropy_energy_meV_per_magnetic_atom": -0.68, "easy_plane_at_right_angles_to": "c", "direction_is_clear_of_the_k_point_error": true, "orbital_moments_μB": {"spins along c": {"V": -0.013}, "spins along a": {"V": 0.044}}}, "structure": {"cell": {"a": 2.753, "c": 11.864}, "sites": [["V", "1a", 0, 0, 0], ["W", "1d", 0.5, 0.5, 0.5], ["Pt", "2g", 0, 0, 0.3379], ["Pt", "2h", 0.5, 0.5, 0.1554]], "relaxed_in": "r²SCAN", "starting_structure": "a calculated one from the Alexandria database"}, "ground_state": {"method": "r²SCAN", "program": "dft", "energy_above_hull_meV_per_atom": 33, "magnetic_order": "antiferromagnetic"}, "notes_on_the_results": {"notes": ["Spin–orbit coupling is added to the collinear state by second variation. In r²SCAN the spin moments within atomic spheres are V ±1.41 μB.", "The spins lie in the plane at right angles to c. Along c they cost 0.68 meV per magnetic atom more, so K = −1.22 MJ/m³, to within about 0.15 from the k-points and how they are summed.", "In meV per magnetic atom, the energy along a less that along c is made of −0.53 from spin–orbit coupling in second variation with smearing, −0.16 from removing the smearing and +0.01 from the dipolar fields between the atoms (without a sample's shape). Half the change in each element's spin–orbit energy is V +0.17, W +0.16, Pt −0.78. That splits what two elements cause together equally between them, and would add up to the first part if second order were exact.", "Orbital moments are means over a site's atoms, projected on orthogonalised (Löwdin) atomic orbitals, in second variation, and positive where parallel to the atom's spin.", "The dipolar part is summed over the spin density of the run without spin–orbit coupling. It leaves out each atom's field on itself, taking an atom to be all the points that lie nearest to it.", "In its projected form, r²SCAN sees the spin density only along the direction that is being tested, so a tilt of the spins away from that direction has no exchange field.", "The finest k-mesh has 5,400 points. The directions' energies are summed on it by tetrahedra, which have no smearing but converge more slowly with the k-mesh. The density, the spin and orbital moments and the elements' shares have a Gaussian smearing of 0.1 eV. The PAW data and the cutoff, of 627 eV, are the defaults of the DFT code.", "The remaining notes are on the crystal's structure and ground state.", "Only some starts reach its moments, and DFT often gives such a metal moments that the real one lacks, so this one's may not be real."]}, "run_times": {"this_property": ["r²SCAN single point (12 atoms, 200 k-points, spin-polarised): 46 s on 4 vCPUs (Intel Xeon).", "NumPy and SciPy, dipolar sum over the spin density: 12 s on 4 vCPUs (Intel Xeon).", "r²SCAN single point with force-theorem magnetic anisotropy, continued from the converged state, 3 runs (12 atoms, 200 k-points, spin-polarised): from 2.4 min to 12 min (5,400-point k-mesh for the non-self-consistent bands) on 4 vCPUs (Intel Xeon), summing to 21 min.", "Together these used 88 vCPU-minutes."]}}